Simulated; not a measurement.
{"formula": "C12H8O2S", "space_group": "P2_1", "property": "refractive index and optical absorption", "method": {"name": "r²SCAN+rVV10 by independent particles, moved to HSE06's gap, without excitons, local fields, phonons or spin–orbit coupling", "program": "dft", "known_error": "In our tests on three crystals of molecules or rare-gas atoms the refractive index was 6 to 9% too high, partly because their relaxed cells are denser than the measured ones."}, "notes": ["Local fields, which are strong in a molecule or a molecular ion, would lower the index most along its bonds, and can halve the birefringence, though they hardly changed a carbonate's.", "The onsets rest on HSE06's gap, which is too narrow in such crystals, and leave out excitons, which lower a real edge and so take back much of that error, or reverse it. In our two tests, that gap lay 0.3 and 0.4 eV above the measured edge of absorption.", "The remaining notes are on the crystal's structure and ground state.", "In a crystal of molecules, the gap in r²SCAN+rVV10 was typically 35 to 45% narrower than by G₀W₀ in our tests."], "values": {"refractive_index_at_long_wavelengths": 1.81, "electronic_permittivity": 3.29, "refractive_index_at_589_nm": 1.86, "refractive_index_at_589_nm_by_polarisation": {"at 29° from c": 1.72, "along b": 1.84, "at 30° from a": 2.01}, "birefringence_at_long_wavelengths": 0.267, "birefringence_at_589_nm": 0.298, "abbe_number": 23, "onset_of_direct_absorption_at_1_per_μm_eV": 4.25, "onset_above_band_gap_eV": 0.22, "onset_of_direct_absorption_at_10_per_μm_eV": 4.97, "direct_absorption_at_589_nm_per_μm": 0, "efficiency_of_an_ideal_solar_cell_0.5_μm_thick_by_direct_absorption_percent": 0.0}, "structure": {"cell": {"a": 6.054, "b": 7.053, "c": 11.191, "beta": 91.05}, "sites": [["C", "2a", 0.0499, 0, 0.2009], ["C", "2a", 0.0764, 0.1322, 0.4752], ["C", "2a", 0.1272, 0.6877, 0.1337], ["C", "2a", 0.0833, 0.1971, 0.2476], ["C", "2a", 0.0873, 0.1726, 0.9145], ["C", "2a", 0.162, 0.4851, 0.8471], ["C", "2a", 0.1703, 0.2164, 0.3724], ["C", "2a", 0.1982, 0.8515, 0.1921], ["C", "2a", 0.1975, 0.1682, 0.5768], ["C", "2a", 0.2351, 0.3224, 0.906], ["C", "2a", 0.2738, 0.6672, 0.8302], ["C", "2a", 0.3609, 0.3144, 0.3987], ["H", "2a", 0.0745, 0.5499, 0.5262], ["H", "2a", 0.1652, 0.1219, 0.6668], ["H", "2a", 0.1387, 0.0429, 0.9588], ["H", "2a", 0.2415, 0.5704, 0.1241], ["H", "2a", 0.1926, 0.2734, 0.1877], ["H", "2a", 0.3647, 0.8638, 0.228], ["H", "2a", 0.3989, 0.314, 0.9464], ["H", "2a", 0.4671, 0.3876, 0.3376], ["O", "2a", 0.1357, 0.7838, 0.7676], ["O", "2a", 0.455, 0.7191, 0.8641], ["S", "2a", 0.4259, 0.3036, 0.5475]], "relaxed_in": "r²SCAN+rVV10", "starting_structure": "a measured one from the Crystallography Open Database"}, "ground_state": {"method": "r²SCAN+rVV10", "program": "dft", "energy_above_hull_meV_per_atom": 215, "magnetic_order": "none"}, "notes_on_the_results": {"notes": ["Every transition is moved up by 0.75 eV, which makes the least direct gap 4.03 eV, as in HSE06. That is also its band gap.", "The transition across r²SCAN+rVV10's least direct gap, at Γ, is forbidden or nearly so: its Kane energy 2|p|²/m is under 0.01 eV. The first transition at that point whose mean Kane energy is 1 eV or more lies 1.14 eV higher.", "The polarisations' onsets lie close together: their spread, from where one reaches 1 per μm to where all do, is 0.07 eV.", "Up to 11 eV, the mean ε₂, smoothed by 0.1 eV, has peaks of 4.8 at 5.2 eV, 5.2 at 5.6 eV and 2.1 at 9.1 eV.", "The remaining notes are on the crystal's structure and ground state.", "Its volume ends 6% smaller than in the measured structure from which it began. The calculation leaves out thermal and zero-point expansion."]}, "run_times": {"this_property": ["HSE06 single point with band energies (46 atoms, 12 k-points, bands at 6 k-points): 23 s on 16 vCPUs (AMD EPYC).", "r²SCAN+rVV10 single point with independent-particle optics (46 atoms, 36 k-points, 18-point k-mesh for the optics, 188 bands, k·p interpolation between the k-points): 25 s on 16 vCPUs (AMD EPYC).", "r²SCAN+rVV10 single point with independent-particle optics (46 atoms, 36 k-points, 1 k-point for the optics, 66 empty bands): 21 s on 16 vCPUs (AMD EPYC).", "Together these used 18 vCPU-minutes."]}}